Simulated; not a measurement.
{"formula": "Ag5TeS6", "space_group": "C2/m", "property": "orbital make-up of the electronic states", "method": {"name": "r²SCAN, with Löwdin's projections of the states", "program": "our DFT code", "known_error": "In our tests on 61 crystals, our DFT code and VASP agreed within 0.05 eV on a centre and 1 point on a share nine times in ten, but another choice of orbitals often changes a share by 10 to 60% of itself, and typically moves a centre by 0.1 eV, or by 0.3 for an early metal's d and 0.7 for a metal's p."}, "notes": ["Our DFT code projects the states on free atoms' orbitals, made orthogonal by Löwdin's method, and our own script averages over energy, so counts and shares are approximate.", "A shell's centre is the mean energy of the middle 80% of its filled states, over all its element's atoms, and its marks are the means around their 10% and 90% points. Its count includes its share of the bonds, so a formally empty shell has one too.", "Energies are from the Fermi level, and states are counted down to −12 eV, or −17 for Te 5s, Te 5p and S 3p. A shell may have gaps between its marks, so its centre is a mean and needn't be a level. Weight in a distant band can pull a mark far out, and the centre too.", "Densities of states are of both spins, and are converged to about 5%, except beside narrow peaks and in dips. Those at the Fermi level are averaged over about 0.1 eV, so beside a steep edge they take in its tail.", "The rest of the states lies in shells that aren't named, such as most elements' outer s, or in no orbital, as between the atoms. Most metals' empty p shells aren't projected on, so their neighbours' counts and shares take in part of that weight.", "These states are calculated without spin–orbit coupling, which would split Te 5p."], "structure": {"cell": {"a": 6.673, "b": 11.27, "c": 6.605, "beta": 110.75}, "sites": [["Ag", "2a", 0, 0, 0], ["Ag", "4g", 0, 0.341, 0], ["Ag", "4h", 0, 0.1709, 0.5], ["Te", "2d", 0, 0.5, 0.5], ["S", "4i", 0.2353, 0, 0.7203], ["S", "8j", 0.2278, 0.3348, 0.7645]], "relaxed_in": "r²SCAN", "starting_structure": "a calculated one from the Alexandria database"}, "values": {"filled_shells": {"Ag 4d": {"electrons_per_atom": 9.7, "centre_eV": -3.87, "lower_mark_eV": -5.2, "upper_mark_eV": -2.3}, "Te 5s": {"electrons_per_atom": 1.9, "centre_eV": -11.89, "lower_mark_eV": -15.1, "upper_mark_eV": -3.4}, "Te 5p": {"electrons_per_atom": 3.0, "centre_eV": null, "lower_mark_eV": null, "upper_mark_eV": -2.1}, "S 3p": {"electrons_per_atom": 4.7, "centre_eV": -3.31, "lower_mark_eV": -5.9, "upper_mark_eV": -0.7}}, "states_at_the_fermi_level_per_eV_per_atom": 0.57, "mean_states_per_eV_per_atom_in_ranges_from_the_fermi_level": {"−1.5 to 0 eV": 0.54, "−0.3 to 0 eV": 0.55, "0 to 0.3 eV": 0.51, "0 to 1.5 eV": 0.17}, "shares_at_the_fermi_level_percent": {"S 3p": 67, "Ag 4d": 23, "Te 5s": 3, "Te 5p": 1, "the rest": 5}, "states_at_the_fermi_level_per_eV_per_atom_of_its_element": {"Ag 4d": 0.32, "Te 5s": 0.22, "Te 5p": 0.1, "S 3p": 0.77}}, "ground_state": {"method": "r²SCAN", "program": "our DFT code", "energy_above_hull_meV_per_atom": 60, "magnetic_order": "none"}, "notes_on_the_results": {"notes": ["Part of Te 5p lies far down, among the s bands, which pull its lower mark down to −13.0 eV, and can pull its centre too, which comes out at −5.77 eV, so neither is given as a value.", "Within 1.5 eV of the Fermi level the density of states, per eV and atom and averaged over about 0.1 eV, is highest (0.74) at the lower end of that range. Unaveraged, it is under 0.002, as in a gap or a very light band, from about +0.73 to +1.48 eV."]}, "run_times": {"this_property": ["Our DFT code, r²SCAN single point with density of states (12 atoms, 294 k-points, 1,584-point k-mesh for the density of states): 67 s on 16 vCPUs (Intel Xeon)."]}}